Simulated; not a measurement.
{"formula": "Ti4V3", "space_group": "P2_1/m", "property": "magnetocrystalline anisotropy and orbital moments", "method": {"name": "r²SCAN with spin–orbit coupling, in the projected form, by second variation, summed by tetrahedra, without the spins' canting", "program": "dft", "known_error": "On 20 ferromagnetic metals in our tests, given their measured structures and orders, it had the measured easy direction for 16 and the anisotropy constant within a factor of two for 10, but another order can reverse its sign. r²SCAN has no unique form for spins that can tilt. On 60 random magnets with small cells, in the DFT code but with smearing, older PAW data and coarser k-meshes, the spin–orbit part in its multicollinear form, which we trust less, differed from the projected form's by a median of 21%, and had the other sign for 6."}, "notes": ["In the calculated order, spins are opposed in all of the V1–V1 pairs at 2.77 Å and in none of the V1–V3 pairs at 2.78 Å. An element's sites are numbered as they come in the structure. The real crystal's pattern can be another.", "The anisotropy is for 0 K, and includes the dipolar energy. We haven't tested the orbital moments against measurements.", "The remaining notes are on the crystal's structure and ground state.", "r²SCAN can give a metal moments that are too large, or that the real one lacks, and can choose the wrong order.", "r²SCAN's large moments on V made several metals' volumes over 5% too large in our tests."], "values": {"anisotropy_constant_MJ_per_m3": 0.083, "anisotropy_energy_meV_per_magnetic_atom": 0.02, "easy_axis": "[1 0 0.36]", "hard_axis": "b", "direction_is_clear_of_the_k_point_error": true, "orbital_moments_μB": {"spins along [1 0 0.36]": {"Ti2": -0.013, "Ti3": -0.004, "Ti4": -0.004, "V1": -0.02, "V2": -0.021, "V3": -0.021}, "spins along [−0.03 0 1]": {"Ti2": -0.014, "Ti3": -0.003, "Ti4": -0.007, "V1": -0.022, "V2": -0.022, "V3": -0.022}}}, "structure": {"cell": {"a": 6.978, "b": 4.491, "c": 7.824, "beta": 112.18}, "sites": [["Ti", "2e", -0.0003, 0.25, 0.2529], ["Ti", "2e", 0.1752, 0.25, 0.973], ["Ti", "2e", 0.2885, 0.25, 0.6713], ["Ti", "2e", 0.7259, 0.25, 0.8126], ["V", "2e", 0.427, 0.25, 0.3916], ["V", "2e", 0.5818, 0.25, 0.1089], ["V", "2e", 0.8567, 0.25, 0.5326]], "relaxed_in": "r²SCAN", "starting_structure": "a calculated one from the Open Quantum Materials Database"}, "ground_state": {"method": "r²SCAN", "program": "dft", "energy_above_hull_meV_per_atom": 8, "magnetic_order": "antiferromagnetic"}, "notes_on_the_results": {"notes": ["Spin–orbit coupling is added to the collinear state by second variation. In r²SCAN the spin moments within atomic spheres are Ti1 ±0.08, Ti2 ±0.97, Ti3 ±0.21, Ti4 ±0.15, V1 ±1.85, V2 ±1.86, V3 ±2.06 μB. The magnetic atoms are taken to be those of V1, V2 and V3.", "The easiest direction is [1 0 0.36]. Spins along [−0.03 0 1] cost 0.0196 meV per magnetic atom more, and along b, the hardest, 0.0226. The barrier between the first two is K = 0.083 MJ/m³, to within about 0.017 from the k-points and how they are summed.", "In meV per magnetic atom, the energy along [−0.03 0 1] less that along [1 0 0.36] is made of −0.0053 from spin–orbit coupling in second variation with smearing, +0.0005 from removing the smearing and +0.0244 from the dipolar fields between the atoms (without a sample's shape). Half the change in each element's spin–orbit energy is Ti −0.0011, V −0.0043. That splits what two elements cause together equally between them, and would add up to the first part if second order were exact.", "Orbital moments are means over a site's atoms, projected on orthogonalised (Löwdin) atomic orbitals, in second variation, and positive where parallel to the atom's spin.", "The dipolar part is summed over the spin density of the run without spin–orbit coupling. It leaves out each atom's field on itself, taking an atom to be all the points that lie nearest to it. With touching spheres as the atoms, it would be +0.0253 meV per magnetic atom, in place of +0.0244.", "In its projected form, r²SCAN sees the spin density only along the direction that is being tested, so a tilt of the spins away from that direction has no exchange field. Symmetry lets the spins cant when they lie along some of these directions. The projected form leaves out the energy of that canting, which can exceed the whole anisotropy, and reverse its sign.", "The finest k-mesh has 1,440 points. The directions' energies are summed on it by tetrahedra, which have no smearing but converge more slowly with the k-mesh. The density, the spin and orbital moments and the elements' shares have a Gaussian smearing of 0.1 eV. The PAW data and the cutoff, of 429 eV, are the defaults of the DFT code."]}, "run_times": {"this_property": ["r²SCAN single point (14 atoms, 180 k-points, spin-polarised): 48 s on 8 vCPUs (Intel Xeon).", "NumPy and SciPy, dipolar sum over the spin density: 6 s on 8 vCPUs (Intel Xeon).", "r²SCAN single point with force-theorem magnetic anisotropy, continued from the converged state (14 atoms, 180 k-points, 1,440-point k-mesh for the non-self-consistent bands, spin-polarised): 8.8 min on 8 vCPUs (Intel Xeon).", "Together these used 78 vCPU-minutes."]}}